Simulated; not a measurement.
{"formula": "C14H13BrO3", "space_group": "P-1", "property": "band gap", "method": {"name": "HSE06, without phonons or spin–orbit coupling, but for the values that name the coupling", "program": "dft", "known_error": "In our tests on crystals of molecules or rare-gas atoms, HSE06's gap was 2 to 4.6 eV narrower than our G₀W₀'s and 3.8 narrower than one measured band gap, though 0.3 above one edge of absorption."}, "notes": ["Coordinates of k are in the reciprocal axes of the conventional cell."], "caution": "The crystal's structure or ground state is in some doubt; see the notes after the results.", "values": {"band_gap_eV": 4.4, "gap_type": "indirect, but nearly direct", "valence_top_at": "Γ", "conduction_bottom_at": "zone-boundary point k = (0, 0, 0.5)", "least_direct_gap_eV": 4.41, "least_direct_gap_at": "Γ", "band_gap_with_spin_orbit_eV": 4.4}, "structure": {"cell": {"a": 5.905, "b": 9.998, "c": 11.196, "alpha": 68.53, "beta": 83.52, "gamma": 84.79}, "sites": [["C", "2i", -0.0114, 0.4462, 0.1677], ["C", "2i", 0.0564, 0.2499, 0.5674], ["C", "2i", 0.0823, 0.1868, 0.4742], ["C", "2i", 0.2377, 0.0677, 0.8705], ["C", "2i", 0.236, 0.3199, 0.5851], ["C", "2i", 0.2219, 0.4959, 0.1393], ["C", "2i", 0.2385, 0.2576, 0.1631], ["C", "2i", 0.2875, 0.192, 0.3976], ["C", "2i", 0.3044, 0.1355, 0.289], ["C", "2i", 0.3677, 0.3886, 0.1325], ["C", "2i", 0.4422, 0.3237, 0.5106], ["C", "2i", 0.4631, 0.0257, 0.8151], ["C", "2i", 0.461, 0.9319, 0.7361], ["C", "2i", 0.4677, 0.2605, 0.4177], ["H", "2i", 0.0588, 0.8666, 0.5401], ["H", "2i", 0.1031, 0.7568, 0.3729], ["H", "2i", 0.0953, 0.0598, 0.82], ["H", "2i", 0.2147, 0.993, 0.9703], ["H", "2i", 0.2161, 0.3699, 0.6572], ["H", "2i", 0.2394, 0.176, 0.8723], ["H", "2i", 0.1789, 0.0539, 0.31], ["H", "2i", 0.254, 0.2164, 0.0843], ["H", "2i", 0.3316, 0.8524, 0.7813], ["H", "2i", 0.3722, 0.7312, 0.6417], ["H", "2i", 0.3956, 1.0022, 0.6444], ["H", "2i", 0.4488, 0.609, 0.8831], ["H", "2i", 0.4166, 0.6223, 0.4763], ["O", "2i", 0.0019, 0.3052, 0.1789], ["O", "2i", 0.1906, 0.4898, 0.8206], ["O", "2i", 0.3573, 0.9368, 0.1662], ["Br", "2i", 0.28, 0.6801, 0.1286]], "relaxed_in": "r²SCAN+rVV10", "starting_structure": "a measured one from the Crystallography Open Database"}, "ground_state": {"method": "r²SCAN+rVV10", "program": "dft", "energy_above_hull_meV_per_atom": 217, "band_gap_eV": 3.47, "magnetic_order": "none"}, "notes_on_the_results": {"notes": ["Spin–orbit coupling doesn't change the gap in r²SCAN on this structure, and so is taken not to change HSE06's.", "The remaining notes are on the crystal's structure and ground state.", "The crystal's relaxation moved far from the starting structure.", "Its volume ends 6% smaller than in the measured structure from which it began. The calculation leaves out thermal and zero-point expansion."]}, "run_times": {"this_property": ["HSE06 single point with band energies (62 atoms, 12 k-points, bands at 4 k-points): 50 s on 32 vCPUs (Intel Xeon).", "r²SCAN single point, 2 runs (62 atoms): 14 s (16 k-points) and 39 s (72 k-points) on 16 vCPUs (Intel Xeon).", "r²SCAN single point with band energies, 2 runs (62 atoms, 16 k-points): 15 s (bands at 81 k-points) and 37 s (bands at 29 k-points) on 16 vCPUs.", "r²SCAN+SOC single point with band energies (62 atoms, 16 k-points, with a search for the band edges over many further k-points): 55 s on 16 vCPUs (Intel Xeon).", "Together these used 69 vCPU-minutes.", "Of these, the runs added for a study of the band edges with spin–orbit coupling (methods run: r²SCAN, r²SCAN+SOC) used 43 vCPU-minutes.", "A calculation may also rest on runs that weren't added for it."]}}